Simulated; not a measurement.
{"formula": "VNi4Al5", "space_group": "P4/mmm", "property": "electric field gradients and quadrupole couplings", "method": {"name": "r²SCAN", "program": "our DFT code", "known_error": "In our tests on 74 crystals, none a known magnet or with a U, 83 quadrupole couplings lay typically 10% from the measured ones, but small ones can be far off, and in four salts with nearly degenerate d orbitals Fe's Mössbauer splittings were mostly 1.6 to 3 times too large."}, "notes": ["The gradients are for atoms at rest. Vzz is the tensor's principal value of largest size. A coupling is the size of eQVzz/h, for the isotope's tabulated quadrupole moment Q (Stone, IAEA, INDC(NDS)-0833, 2021). A site's number counts its element's sites in the structure's order.", "The gradients are those of the magnetic state, whose order, uneven filling of the orbitals or slight distortion can give a site a gradient or an asymmetry that the structure's symmetry forbids. Where it makes a site's atoms differ, the largest is given. An NQR line leaves out the hyperfine field of that order, which would split it."], "caution": "Some of these results are doubtful; see the notes after them.", "values": {"sites": {"V": {"Vzz_1e21_V_per_m2": 1.18, "asymmetry": 0.0, "isotope": "51V", "quadrupole_coupling_size_MHz": 1.48, "highest_NQR_line_MHz": 0.318}, "Ni1": {"Vzz_1e21_V_per_m2": 1.11, "asymmetry": 0.0, "isotope": "61Ni", "quadrupole_coupling_size_MHz": 4.34, "highest_NQR_line_MHz": 2.17}, "Ni2": {"Vzz_1e21_V_per_m2": 0.46, "asymmetry": 0.0, "isotope": "61Ni", "quadrupole_coupling_size_MHz": 1.81, "highest_NQR_line_MHz": 0.905}, "Al1": {"Vzz_1e21_V_per_m2": 0.1, "asymmetry": 0.0, "Vzz_axis": "along c", "isotope": "27Al", "quadrupole_coupling_size_MHz": 0.355, "highest_NQR_line_MHz": 0.106}, "Al2": {"Vzz_1e21_V_per_m2": -0.77, "asymmetry": 0.0, "Vzz_axis": "along c", "isotope": "27Al", "quadrupole_coupling_size_MHz": 2.71, "highest_NQR_line_MHz": 0.814}, "Al3": {"Vzz_1e21_V_per_m2": 0.06, "asymmetry": 0.0, "Vzz_axis": "along c", "isotope": "27Al", "quadrupole_coupling_size_MHz": 0.225, "highest_NQR_line_MHz": 0.067}}}, "structure": {"cell": {"a": 2.818, "c": 15.51}, "sites": [["V", "1a", 0, 0, 0], ["Ni", "2g", 0, 0, 0.2166], ["Ni", "2g", 0, 0, 0.4059], ["Al", "1d", 0.5, 0.5, 0.5], ["Al", "2h", 0.5, 0.5, 0.1229], ["Al", "2h", 0.5, 0.5, 0.3112]], "relaxed_in": "r²SCAN", "starting_structure": "a calculated one from the Alexandria database"}, "ground_state": {"method": "r²SCAN", "program": "our DFT code", "energy_above_hull_meV_per_atom": 17, "magnetic_order": "antiferromagnetic"}, "notes_on_the_results": {"notes": ["At Al1, a coarser mesh of k-points changes the gradient by 16%.", "At Al3, a coarser mesh of k-points changes the gradient by 11%.", "By Löwdin's projections, Al1's p orbital along the axis of Vzz holds 0.83 electrons, and the two across it 0.82 each on average; Al2's p orbital along the axis of Vzz holds 0.88 electrons, and the two across it 0.80 each on average; Al3's p orbital along the axis of Vzz holds 0.83 electrons, and the two across it 0.82 each on average. These counts move charge from anions to cations, so they compare only between sites with like neighbours, and to about 0.03 electron. In our tests an imbalance of under 0.2 electron followed the gradient poorly.", "The gradient at Ni1 and Ni2 is less sure than the known error says. In our repeats of gradients over 0.3 × 10²¹ V/m² that passed our other checks, our DFT code's and VASP's sizes differed by over a quarter at 17 of 48 sites of Ni and 12 of 44 of Ir, against 4% of all others.", "At V, Ni1 and Ni2, a coarser mesh of k-points may change the gradient by up to a quarter, or by 0.04 × 10²¹ V/m² where it is small.", "The remaining notes are on the crystal's structure and ground state.", "Only some starts reach its moments, and DFT often gives such a metal moments that the real one lacks, so this one's may not be real.", "Against the structure on which the magnetic orders were first compared, the lowest one's relaxation strains the crystal by up to 1.1% and shifts atoms by up to 0.04 Å."]}, "run_times": {"this_property": ["Our DFT code, r²SCAN single point with electric field gradients, 2 runs (20 atoms, spin-polarised): 27 s (400 k-points) and 47 s (784 k-points) on 16 vCPUs (AMD EPYC).", "Our DFT code, r²SCAN single point (20 atoms, 400 k-points, spin-polarised): 29 s on 16 vCPUs (AMD EPYC).", "Together these used 27 vCPU-minutes."]}}